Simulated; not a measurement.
{"formula": "SrYAgTe2Se", "space_group": "Cmcm", "property": "band gap", "method": {"name": "HSE06, without phonons or spin–orbit coupling, but for the values that name the coupling", "program": "dft", "known_error": "In our tests on 80 compounds of Cu or Ag, HSE06 missed the measured gap by 0.35 eV on average, and was usually too narrow."}, "notes": ["The change that spin–orbit coupling makes to the gap is from HSE06 made self-consistent with it.", "Coordinates of k are in the reciprocal axes of the conventional cell."], "values": {"band_gap_eV": 1.58, "gap_type": "indirect", "valence_top_at": "Γ", "conduction_bottom_at": "zone-boundary point k = (0, 1, 0)", "least_direct_gap_eV": 1.94, "least_direct_gap_at": "zone-boundary point k = (0, 1, 0)", "band_gap_with_spin_orbit_eV": 1.37, "least_direct_gap_with_spin_orbit_eV": 1.79}, "structure": {"cell": {"a": 4.375, "b": 14.471, "c": 10.811}, "sites": [["Ag", "4c", 0, 0.4767, 0.25], ["Sr", "4c", 0, 0.7384, 0.25], ["Y", "4a", 0, 0, 0], ["Te", "8f", 0, 0.3539, 0.0546], ["Se", "4c", 0, 0.0815, 0.25]], "relaxed_in": "r²SCAN+rVV10", "starting_structure": "a calculated one from the Open Quantum Materials Database"}, "ground_state": {"method": "r²SCAN+rVV10", "program": "dft", "energy_above_hull_meV_per_atom": 27, "band_gap_eV": 1.21, "band_gap_with_spin_orbit_eV": 1.03, "magnetic_order": "none"}, "run_times": {"this_property": ["HSE06 single point, 2 runs (12 atoms): 12 s (12 k-points) and 29 s (48 k-points) on 16 vCPUs (AMD EPYC).", "HSE06+SOC single point (12 atoms, 12 k-points): 80 s on 16 vCPUs (AMD EPYC).", "Together these used 32 vCPU-minutes."]}}